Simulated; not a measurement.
{"subject": "Diffusion of one Pt adatom on monolayer WS₂", "series": ["Adatoms on monolayer WS₂, in which the adatom changes", "Pt adatoms on free-standing monolayers, in which the monolayer changes"], "substrate": "The cell has W₁₆S₃₂ and one adatom, in 12.68 × 12.68 Å at 60°, and is 18.6 Å high. The sheet is free-standing, with no atom held, and its unstrained r²SCAN+rVV10 lattice constant is 3.170 Å. The clean slab was relaxed in each semilocal method, also from one random shake, which found nothing lower by over 0.02 eV.", "method": {"r²SCAN+rVV10": "Plane-wave PAW in the DFT code, with a cutoff of 570 eV (the middle of a smooth one), 2 × 2 k-points centred on Γ, Gaussian smearing of 0.01 eV extrapolated to zero, and a dipole correction. Spin is collinear, with a free moment. Each site and saddle is converged to 0.03 eV/Å on DFT's own forces, and each saddle's DFT curvature along its path is negative or nearly zero, unless a doubt says otherwise. Forces had an SCF tolerance of 1e-6 eV an atom, which is looser than the default. Each energy had the default, and the program's search for lower electronic states.", "rev-vdW-DF2": "Converged in the same way at its own lattice constant (+0.1%), with a cutoff of 420 eV. Its points began at r²SCAN+rVV10's, and it had no search of its own for other sites or paths.", "PBEsol": "Converged in the same way at its own lattice constant (-0.8%), with a cutoff of 420 eV. Its points began at r²SCAN+rVV10's, and it had no search of its own for other sites or paths.", "HSE06+D3(BJ)": "Single points on r²SCAN+rVV10's structures, at 420 eV, with the search for lower electronic states. D3 has its published weights, under which its coefficients can jump along a path, so the barriers are HSE06's without it. Only each route's highest saddle was repeated.", "search": "The learned potential PET-MAD-S v1.6.0, corrected to this case's 17 r²SCAN+rVV10 points, proposed the structures. From 6 unlike places it found 2 sites and traced 3 paths between sites. Exchange with the surface's atoms isn't covered. Every energy here is DFT's, but which sites a saddle joins, and the stability of each point in other directions, rest on that corrected potential.", "left_out": "The energies have no zero-point or thermal part, and no spin–orbit coupling. The cell is neutral, and the surface has no defects but those named."}, "known_errors": ["Against 87 measured barriers on flat faces, mostly of metals, r²SCAN+rVV10's median error is 26% (0.08 eV), more often too high than too low, which misses our mark of 20%. Between cases that share an adatom or a substrate and differ by over 0.1 eV, it has the right order in 169 of 186 pairs, with a mean error of 47% of the mean difference. The measurements have errors too, and those of different laboratories sometimes differ severalfold. Only 9 of them aren't on metals (Ge(001), Si(001), TiO2(110), graphene), and there the median error is 31% (0.09 eV), or 26% in PBEsol.", "Against 26 measured adsorption energies of metal atoms, nearly all on metals, r²SCAN+rVV10's median error is 26% (0.53 eV; always guessing the measured median gives 15%), and it binds too strongly in 21. That misses our mark of 10%.", "A harder search from other starts, begun on another potential, was made for 10 random cases of this sort. It changed 1 of 8 barriers by over 0.03 eV (+0.03 eV), and 1 more had a value in only one of the searches. Rearranged structures are only met by chance, and it met one over 0.1 eV below the usual search's lowest in none of those cases. In one its lowest site was 0.4 eV (15%) higher.", "In 5 random cases on sheets, a wider cell changed barriers by a mean of 0.01 eV (2% of their mean size) and at most 0.02 eV, and adsorption energies by a mean of 0.03 eV (1% of their mean size) and at most 0.08 eV. In 1 case the larger cell gave no barrier."], "meanings": "An adsorption energy is from the clean slab and the free atom, and is negative where the atom binds. A barrier for hopping is the highest saddle on the lowest route that was found from the adatom's lowest site to a copy of it, less that site's energy. A structure counts as rearranged, and not as a site, if an atom of the slab has left its place, or if the adatom lies over 2 Å below where it would touch the slab from above (by covalent radii).", "energies_eV": {"barrier for hopping, in the easiest direction": {"r²SCAN+rVV10": 0.564, "rev-vdW-DF2": 0.498, "PBEsol": 0.718, "HSE06": 0.464}, "adsorption energy": {"r²SCAN+rVV10": -2.787, "rev-vdW-DF2": -2.791, "PBEsol": -3.328, "HSE06+D3(BJ)": -2.725}}, "agreement_between_methods": ["The barrier for hopping spans 0.254 eV among these 4 methods, or 45% of their mean size.", "The adsorption energy spans 0.603 eV among these 4 methods, or 21% of their mean size.", "They agree on the sign of each energy that more than one of them gives."], "beyond_DFT": "RPA single points on r²SCAN+rVV10's structures put the easiest hop's saddle +0.52 eV from the site. They take PBEsol's orbitals without spin, a cutoff of 570 eV, a screening cutoff of 300 eV and the same k-mesh, and their convergence in those wasn't tested.", "rates_per_second": {"about": "At 25, 100, 250 and 400 °C, for crossing one copy of that saddle from the site that its barrier counts from, by transition-state theory with no tunnelling or recrossing. Every method takes r²SCAN+rVV10's prefactors, which treat the adatom alone, on a held slab, as a quantum harmonic oscillator. The prefactors haven't been checked against measurements, and an error of 0.1 eV in a barrier changes a rate 49-fold at 25 °C and 5.6-fold at 400 °C.", "hopping, in the easiest direction": {"prefactor": "6.1e12, 6.1e12, 6.0e12, 6.0e12 (from vibrations of 2.6, 2.6 and 4.1 THz at the site, and 1.0 and 4.7 THz across the saddle)", "r²SCAN+rVV10": "1.8e3, 1.5e5, 2.2e7, 3.6e8", "rev-vdW-DF2": "2.3e4, 1.1e6, 9.6e7, 1.1e9", "PBEsol": "4.4e0, 1.2e3, 7.3e5, 2.5e7", "HSE06": "8.7e4, 3.3e6, 2.0e8, 2.0e9", "fastest_over_slowest": "2.0e4, 2.7e3, 2.8e2, 80"}}, "routes_in_r²SCAN+rVV10": {"barrier for hopping, in the easiest direction": "Routes of this height span the whole plane. On the corrected potential one of them has 2 moves, of 2.0 and 2.0 Å, and advances by (1.6, -2.7) Å."}, "sites_and_saddles_in_r²SCAN+rVV10": {"lowest site": {"place": "the site above W", "nearest_neighbours_A": "1 S at 2.28, 2 S at 2.29, 1 W at 2.72", "height_over_the_clean_slab's_outermost_atom_A": 1.22, "most_displaced_atom_of_the_slab": "S, by 0.16 Å", "adatom's_Bader_charge_e": 0.05, "adatom's_Hirshfeld_moment_muB": 0.0, "highest_filled_and_lowest_empty_level_at_the_sampled_k_points_from_the_vacuum_eV": {"r²SCAN+rVV10": [-5.59, -3.89], "HSE06+D3(BJ)": [-5.82, -3.54]}, "atoms_around_the_adatom_A": "Pt 0.00 0.00 0.00; S -1.71 0.99 -1.15; S 1.71 0.99 -1.15; S 0.00 -1.98 -1.15; W 0.00 0.00 -2.72; S 0.00 3.67 -1.22; S -3.18 -1.84 -1.22; S 3.18 -1.84 -1.22"}, "saddle of the hop": {"energy_over_the_lowest_site_eV": 0.564, "place": "0.6 Å from a bond's middle", "nearest_neighbours_A": "1 S at 2.12", "height_over_the_clean_slab's_outermost_atom_A": 1.76, "most_displaced_atom_of_the_slab": "S, by 0.05 Å", "adatom's_Bader_charge_e": -0.02, "adatom's_Hirshfeld_moment_muB": 0.0, "highest_filled_and_lowest_empty_level_at_the_sampled_k_points_from_the_vacuum_eV": {"r²SCAN+rVV10": [-5.28, -4.1], "HSE06+D3(BJ)": [-5.55, -3.73]}, "adatom's_rough_share_of_the_motion_along_the_path": 0.91, "atoms_around_the_adatom_A": "Pt 0.00 0.00 0.00; S -1.14 -0.01 -1.79; S 1.98 -0.04 -1.73; S 0.42 2.71 -1.76; S 0.43 -2.78 -1.77; W 0.44 -0.97 -3.36; W -1.16 1.81 -3.34"}, "other site 1": {"energy_over_the_lowest_site_eV": 0.257, "place": "the site above S", "nearest_neighbours_A": "1 S at 2.06", "height_over_the_clean_slab's_outermost_atom_A": 2.02, "most_displaced_atom_of_the_slab": "S, by 0.05 Å", "adatom's_Bader_charge_e": -0.12, "adatom's_Hirshfeld_moment_muB": 0.0, "highest_filled_and_lowest_empty_level_at_the_sampled_k_points_from_the_vacuum_eV": {"r²SCAN+rVV10": [-5.57, -3.82]}, "atoms_around_the_adatom_A": "Pt 0.00 0.00 0.00; S 0.00 0.00 -2.06; S 1.59 -2.74 -2.01; S -1.59 -2.74 -2.01; S 3.17 0.00 -2.01; S -3.17 0.00 -2.01; S -1.58 2.75 -2.01; S 1.58 2.75 -2.01; W 1.60 -0.92 -3.59; W -1.60 -0.92 -3.59; W 0.00 1.85 -3.59"}}, "clean_surface": {"band_edges_on_a_Γ_centred_3x3_mesh_from_the_vacuum_eV": {"r²SCAN+rVV10": [-5.95, -3.98], "HSE06+D3(BJ)": [-6.12, -3.79]}, "the_same_at_the_k_points_of_the_adatom's_runs,_which_can_miss_the_edges": {"r²SCAN+rVV10": [-5.97, -3.7], "HSE06+D3(BJ)": [-6.19, -3.47]}}, "free_atom": {"moment_muB": {"r²SCAN+rVV10": 2.0, "rev-vdW-DF2": 2.0, "PBEsol": 2.0, "HSE06+D3(BJ)": 2.0}, "has_fractional_occupations_in": ["rev-vdW-DF2", "PBEsol"]}, "run_times": ["r²SCAN+rVV10 scan of a sheet's lattice constant in the DFT code (3 atoms): 13 s on 8 vCPUs (AMD EPYC).", "r²SCAN+rVV10 relaxation of a clean slab (48 atoms): 66 s on 16 vCPUs (AMD EPYC).", "search for sites and paths on the learned potential PET-MAD-S v1.6.0 (49 atoms): 378 s on 8 vCPUs (AMD EPYC).", "r²SCAN+rVV10 single points that steer the search in the DFT code, 5 runs (49 atoms): 74 to 116 s each on 16 vCPUs (AMD EPYC, AMD EPYC 9755).", "search for sites and paths on the learned potential PET-MAD-S v1.6.0, corrected to the DFT points so far, 4 runs (49 atoms): 84 to 468 s each on 8 vCPUs (AMD EPYC, Intel Xeon).", "r²SCAN+rVV10 points that settle a minimum, and its search for lower states, in the DFT code, 2 runs (49 atoms): 242 to 248 s each on 16 vCPUs (AMD EPYC).", "r²SCAN+rVV10 points that settle a saddle, and its search for lower states, in the DFT code (49 atoms): 452 s on 16 vCPUs (Intel Xeon).", "r²SCAN+rVV10 single point of a clean slab, with the search for lower states, in the DFT code (48 atoms): 132 s on 16 vCPUs (Intel Xeon).", "r²SCAN+rVV10 states of a free atom in the DFT code (1 atoms): 323 s on 8 vCPUs (AMD EPYC).", "r²SCAN+rVV10 single point of a clean slab, for its band edges, in the DFT code (48 atoms): 16 s on 32 vCPUs (Intel Xeon).", "r²SCAN+rVV10 single points for the adatom's vibrations in the DFT code, 2 runs (49 atoms): 174 to 185 s each on 16 vCPUs (AMD EPYC 9755).", "rev-vdW-DF2 scan of a sheet's lattice constant in the DFT code (3 atoms): 23 s on 8 vCPUs (AMD EPYC).", "rev-vdW-DF2 relaxation of a clean slab, 2 runs (48 atoms): 11 to 73 s each on 16 vCPUs (AMD EPYC, Intel Xeon 6975P-C).", "rev-vdW-DF2 single point of a clean slab, with the search for lower states, in the DFT code (48 atoms): 62 s on 16 vCPUs (Intel Xeon).", "rev-vdW-DF2 states of a free atom in the DFT code (1 atoms): 41 s on 8 vCPUs (AMD EPYC).", "rev-vdW-DF2 points that settle a minimum, and its search for lower states, in the DFT code, 2 runs (49 atoms): 69 to 114 s each on 16 vCPUs (AMD EPYC).", "rev-vdW-DF2 points that settle a saddle, and its search for lower states, in the DFT code (49 atoms): 188 s on 16 vCPUs (Intel Xeon).", "PBEsol scan of a sheet's lattice constant in the DFT code (3 atoms): 12 s on 8 vCPUs (AMD EPYC).", "PBEsol relaxation of a clean slab, 2 runs (48 atoms): 9 to 92 s each on 16 vCPUs (AMD EPYC, Intel Xeon).", "PBEsol single point of a clean slab, with the search for lower states, in the DFT code (48 atoms): 34 s on 16 vCPUs (AMD EPYC).", "PBEsol states of a free atom in the DFT code (1 atoms): 16 s on 8 vCPUs (AMD EPYC).", "PBEsol points that settle a minimum, and its search for lower states, in the DFT code, 2 runs (49 atoms): 61 to 85 s each on 16 vCPUs (AMD EPYC, Intel Xeon).", "PBEsol points that settle a saddle, and its search for lower states, in the DFT code (49 atoms): 112 s on 16 vCPUs (AMD EPYC).", "HSE06+D3(BJ) single point of a clean slab, with the search for lower states, in the DFT code (48 atoms): 701 s on 32 vCPUs (AMD EPYC 9755).", "HSE06+D3(BJ) states of a free atom in the DFT code (1 atoms): 63 s on 8 vCPUs (AMD EPYC).", "HSE06+D3(BJ) single point of a clean slab, for its band edges, in the DFT code (48 atoms): 32 s on 32 vCPUs (Intel Xeon).", "HSE06+D3(BJ) single points, with the search for lower states, in the DFT code (49 atoms): 37 s on one H100.", "RPA single points on PBEsol's orbitals in the DFT code (49 atoms): 4,440 s on one H100."]}